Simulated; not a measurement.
{"formula": "C14H18Ag2Br4N2", "space_group": "P2_1/c", "property": "Bader charges", "method": {"name": "r²SCAN+rVV10, with Bader's analysis of the density", "program": "our DFT code", "known_error": "In our tests on over 100 crystals, our DFT code's and VASP's mean charges of an element differed by 0.01 e in the median, and by about 0.3 e at most, in perchlorates, where our DFT code's match a calculation with all the electrons."}, "notes": ["Sites are numbered by element in the order of the structure's list, and are given only where an element's atoms differ by 0.05 e or more.", "A Bader charge is not an oxidation state: in a salt it's usually smaller, and in an alloy it also counts how the atoms share the space.", "Our own script averages the atoms' charges, and gives any maximum of the density on a bond between two like atoms of a non-metal or metalloid to those atoms.", "The remaining notes are on the crystal's structure and ground state.", "r²SCAN+rVV10 puts Cu's and Ag's filled d levels too high, so such a compound's gap is typically 0.6 to 1.1 eV too narrow, and can close."], "values": {"mean_charges_e": {"Ag": 0.45, "C": 0.18, "N": -1.34, "H": 0.1, "Br": -0.62}, "charges_of_unlike_sites_e": {"C1": 0.3, "C2": 0.02, "C3": 0.46, "C4": 0.45, "C5": 0.03, "C6": 0.02, "C7": -0.01, "H1": 0.05, "H2": 0.09, "H3": 0.03, "H4": 0.04, "H5": 0.16, "H6": 0.15, "H7": 0.12, "H8": 0.12, "H9": 0.11}, "mean_basin_volumes_Å3": {"Ag": 22.2, "C": 10.3, "N": 10.8, "H": 6.0, "Br": 37.6}}, "structure": {"cell": {"a": 8.857, "b": 16.154, "c": 6.846, "beta": 98.35}, "sites": [["Ag", "4e", 0.2261, 0.2469, 0.0989], ["C", "4e", 0.0431, 0.5564, 0.746], ["C", "4e", 0.0747, 0.5162, 0.5562], ["C", "4e", 0.2264, 0.6654, 0.848], ["C", "4e", 0.2645, 0.5346, 0.997], ["C", "4e", 0.3552, 0.6957, 0.9627], ["C", "4e", 0.3923, 0.5626, 0.1179], ["C", "4e", 0.439, 0.644, 0.0999], ["N", "4e", 0.184, 0.5862, 0.8666], ["H", "4e", 0.0081, 0.0113, 0.665], ["H", "4e", 0.0339, 0.1092, 0.782], ["H", "4e", 0.125, 0.5616, 0.4659], ["H", "4e", 0.1556, 0.0348, 0.0897], ["H", "4e", 0.1522, 0.703, 0.7435], ["H", "4e", 0.2225, 0.0285, 0.5001], ["H", "4e", 0.389, 0.7595, 0.9473], ["H", "4e", 0.4525, 0.5205, 0.2251], ["H", "4e", 0.4603, 0.1673, 0.3071], ["Br", "4e", 0.039, 0.1677, 0.3214], ["Br", "4e", 0.3677, 0.1444, 0.8697]], "relaxed_in": "r²SCAN+rVV10", "starting_structure": "a measured one from the Crystallography Open Database"}, "ground_state": {"method": "r²SCAN+rVV10", "program": "our DFT code", "energy_above_hull_meV_per_atom": 157, "magnetic_order": "none"}, "notes_on_the_results": {"notes": ["The basins leave out 3% of the cell, where the density is under 0.001 electrons per bohr³.", "The remaining notes are on the crystal's structure and ground state.", "Its volume ends 5% smaller than in the measured structure from which it began. The calculation leaves out thermal and zero-point expansion."]}, "run_times": {"this_property": ["Our DFT code, r²SCAN+rVV10 single point with Bader charges (80 atoms, 48 k-points): 40 s on 16 vCPUs (AMD EPYC)."]}}